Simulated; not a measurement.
{"formula": "LiGa", "space_group": "Fd-3m", "property": "relaxed structure and formation energy", "method": {"name": "r²SCAN", "program": "dft", "known_error": "On alloys and other crystals with few anions or none in our tests, it missed measured formation enthalpies by 0.05 eV per atom and volumes by 1.5% on average. Its competing phases and elements may have used one too. Put on one zero, their energies agreed within 0.13 meV per atom in nine of ten, but about one magnetic run in fifty ended in another state."}, "notes": ["A learned potential took the relaxation's first steps, and DFT finished it. No distortion of lower symmetry was looked for, except any that an order of spins or orbitals brings, so the crystal may be unstable against one.", "The hull is built from a list of measured and predicted phases of these elements, in the same method. Most of those were relaxed by a learned potential and then loosely by DFT, which in a few left the potential's cell as it was.", "The states at the Fermi level are averaged over about 0.1 eV.", "The formation energy is relative to bcc Li and α-Ga."], "structure": {"origin_choice": 2, "cell": {"a": 6.171}, "sites": [["Li", "8a", 0.125, 0.125, 0.125], ["Ga", "8b", 0.375, 0.375, 0.375]], "relaxed_in": "r²SCAN", "before_relaxation": {"source": "a measured one from the Crystallography Open Database", "space_group": "Fd-3m", "origin_choice": 2, "cell": {"a": 6.169}, "sites": [["Li", "8a", 0.125, 0.125, 0.125], ["Ga", "8b", 0.375, 0.375, 0.375]]}}, "values": {"formation_energy_eV_per_atom": -0.365, "energy_above_hull_meV_per_atom": 11, "cohesive_energy_eV_per_atom": 2.57, "band_gap_eV": 0.0, "states_at_fermi_level_per_eV_per_atom": 0.08, "unenhanced_sommerfeld_coefficient_mJ_per_K2_per_mol_of_atoms": 0.2, "density_g_per_cm3": 4.33, "volume_Å3_per_atom": 14.69, "magnetic_order": "none", "dimensions_of_bonding": 3, "is_polar": false, "nearest_neighbours_Å": {"Ga–Ga": 2.67, "Li–Li": 2.67}, "neighbours": {"Li": "4 Li at 2.67 Å and 10 Ga (4 at 2.67 and 6 at 3.09 Å)", "Ga": "4 Ga at 2.67 Å and 10 Li (4 at 2.67 and 6 at 3.09 Å)"}, "lowest_mixture_of_other_formulas": [{"formula": "Li11Ga12", "space_group": "Pm", "share_of_atoms": 0.719, "formation_energy_eV_per_atom": -0.379, "structure_is_from": "our own calculations"}, {"formula": "Li5Ga4", "space_group": "P-3m1", "share_of_atoms": 0.281, "formation_energy_eV_per_atom": -0.366, "structure_is_from": "the Materials Project"}], "energy_above_that_mixture_meV_per_atom": 11}, "measured": ["Measured at an unlisted temperature: a = 6.169 Å (Jang et al., Journal of Crystal Growth 141, 399, 1994; COD 1540165). The relaxed volume is 0.1% larger.", "The measured enthalpy of formation is −0.36 eV per atom, by direct reaction calorimetry, taken here to be of the form with space group Fd-3m (Dębski, Archives of Metallurgy and Materials, 2017).", "The measured activation energy for migration of its Li atoms is 0.11 eV, around 175 K, from ⁷Li NMR spin–lattice relaxation (Nakamura et al., Faraday Discussions, 2007).", "A measured enthalpy of formation is usually for about 298 K, and from the elements in their standard states. It includes zero-point motion and the heat that the compound and its elements take up from 0 K, which a calculated formation energy leaves out.", "Measured: formation enthalpy -69 kJ/mol (by direct reaction calorimetry).", "Measured: formation enthalpy -69 kJ/mol, or -0.36 eV per atom (by direct reaction calorimetry).", "Measured: volume 14.54 Å³/atom (diffraction).", "Measured: volume 14.67 Å³/atom (diffraction)."], "notes_on_the_results": {"notes": ["Learned potentials relaxed some other structures of this formula and put them higher, and DFT didn't calculate them. The nearest is in space group Pm-3m, and is estimated to lie about 90 meV per atom higher.", "The relaxed crystal is itself among the listed phases, one from the Materials Project, and the Materials Project or the COD lists a sample in its space group.", "No moments survive from a start with parallel spins.", "It has no gap, as the valence and conduction bands overlap, by at least 0.31 eV."]}, "run_times": {"relaxation_and_ground_state": ["r²SCAN single point, 3 runs (4 atoms): from 4 s (8×8×8 k-mesh, spin-polarised, light settings) to 6 s (6×6×6 k-mesh, spin-polarised) on 4 vCPUs (AMD EPYC), summing to 14 s.", "r²SCAN relaxation, 2 runs (4 atoms): 4 s (9×9×9 k-mesh, 4 steps) and 10 s (15×15×15 k-mesh, 5 steps) on 4 vCPUs (AMD EPYC).", "r²SCAN single point with band energies, 3 runs (4 atoms, 9×9×9 k-mesh): from 4 s (bands at 22 k-points) to 5 s (bands at 377 k-points) on 4 vCPUs (AMD EPYC), summing to 14 s.", "Together these used 2.8 vCPU-minutes."]}}